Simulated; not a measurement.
{"series": "Mo((CH3)3CN)2(N(CH3)2)2* → Mo((CH3)3CN)2(CH3NCH2)(N(CH3)2)* + H* on Mo(321)", "what_changes": "the layer that covers the face", "about": "These values are gathered from the members' own records, and the series may have further members that aren't given here. A pair of members is compared in the methods that have both. The methods disagree on it if two put it in opposite orders, each by more than any stated margin, and it's otherwise too close to tell if one is within that margin. Signs are counted likewise. A percentage is null where the mean size is within the margin. Agreement between methods doesn't show that they're right.", "quantities": [{"quantity": "the top above the free molecule, in eV", "methods_and_checks": ["Plane-wave PAW DFT. rev-vdW-DF2 made the structures and vibrations, from starts that learned potentials proposed, and r²SCAN+rVV10, optB88-vdW and RPBE are single points on those structures. optB88-vdW is close kin to rev-vdW-DF2, so their agreement shows little. RPBE has no dispersion, so it binds large fragments too weakly, to the slab and to each other. A star marks what is adsorbed. Energies are electronic, with no zero-point energy unless they say so. PET-MAD ran with D3 dispersion. A covered cell keeps its whole layer, and no barrier to getting through that is counted. Against 15 barriers of small molecules on Ru, Rh, Ir and NiAl, derived from measurements (three are those of functionals that match molecular beams, one of them RPBE), the mean absolute error was 0.41 eV (46% of the mean size) in rev-vdW-DF2, 0.50 (55%) in r²SCAN+rVV10, 0.35 (39%) in optB88-vdW and 0.16 (18%) in RPBE. On average rev-vdW-DF2 put the 7 from the gas 0.56 eV (77%) too low, the 5 splittings on the surface 0.29 eV (31%) too low and the 3 recombinations 0.28 eV (22%) too high. In rev-vdW-DF2, 29 differences between them of over 0.2 eV (0.87 on average) were 58% off, and 86% had the right sign. So rev-vdW-DF2 missed our pass mark (0.2 eV and 25%, with differences under 50% off and 85% right in sign). RPBE met it. Trends between faces are barely tested. No measured case had a halogen, a precursor or a large ligand, or was on Mo or a silicide. That check is of clean faces. Among spectators only two values were checked, water's binding among O on Ru and CO's barrier to burning among O on Rh (with 0.44 of a layer, against the measured 0.5), and the mean absolute error was 0.18 eV (20% of the mean size) in rev-vdW-DF2, 0.33 (37%) in r²SCAN+rVV10, 0.18 (21%) in optB88-vdW and 0.27 (30%) in RPBE. These are too few for a pass."], "members": [{"member": "none", "rev-vdW-DF2": -4.43, "r²SCAN+rVV10": -5.14, "optB88-vdW": -4.33, "RPBE": -0.12}, {"member": "(CH3)3CN*, 3 in the cell, or 1.8 a nm²", "note": "Its own record lists doubts.", "rev-vdW-DF2": -3.03, "r²SCAN+rVV10": -3.76, "optB88-vdW": -3.13, "RPBE": 2.41}, {"member": "N(CH3)2*, 5 in the cell, or 3.0 a nm²", "note": "Its own record lists doubts.", "rev-vdW-DF2": 0.43, "r²SCAN+rVV10": -0.32, "optB88-vdW": 0.58, "RPBE": 7.52}, {"member": "Al*, 9 in the cell, or 5.4 a nm²", "note": "Its own record lists doubts.", "rev-vdW-DF2": -2.48, "r²SCAN+rVV10": -2.91, "optB88-vdW": -2.46, "RPBE": 1.46}, {"member": "CH3*, 9 in the cell, or 5.4 a nm²", "note": "Its own record lists doubts. ", "rev-vdW-DF2": -1.08, "r²SCAN+rVV10": -1.64, "optB88-vdW": -1.04, "RPBE": 4.39}, {"member": "CO*, 9 in the cell, or 5.4 a nm²", "note": "Its own record lists doubts.", "rev-vdW-DF2": -2.84, "r²SCAN+rVV10": -3.39, "optB88-vdW": -3.11, "RPBE": 1.82}, {"member": "Si*, 9 in the cell, or 5.4 a nm²", "note": "Its own record lists doubts.", "rev-vdW-DF2": -2.33, "r²SCAN+rVV10": -2.71, "optB88-vdW": -2.31, "RPBE": 1.74}, {"member": "H*, 13 in the cell, or 7.8 a nm²", "note": "Its own record lists doubts.", "rev-vdW-DF2": -3.41, "r²SCAN+rVV10": -4.01, "optB88-vdW": -3.21, "RPBE": 1.06}, {"member": "O*, 13 in the cell, or 7.8 a nm²", "note": "Its own record lists doubts. ", "rev-vdW-DF2": -1.81, "r²SCAN+rVV10": -2.44, "optB88-vdW": -2.01, "RPBE": 2.51}, {"member": "NH*, 15 in the cell, or 9.0 a nm²", "note": "Its own record lists doubts. ", "rev-vdW-DF2": -1.35, "r²SCAN+rVV10": -1.66, "optB88-vdW": -1.61, "RPBE": 1.39}, {"member": "B*, 27 in the cell, or 16.2 a nm²", "note": "Its own record lists doubts.", "rev-vdW-DF2": -3.3, "r²SCAN+rVV10": -3.37, "optB88-vdW": -3.21, "RPBE": 0.4}], "agreement": {"margin": 0.05, "all methods but RPBE": {"on_each_member's_sign": {"agree": 10, "disagree": 1}, "on_each_pair's_order": {"agree": 50, "disagree": 1, "too_close_to_tell": 4}}, "all methods": {"on_each_member's_sign": {"agree": 1, "disagree": 10}, "on_each_pair's_order": {"agree": 41, "disagree": 12, "too_close_to_tell": 2}}, "r²SCAN+rVV10 against rev-vdW-DF2": {"on_each_member's_sign": {"agree": 10, "disagree": 1}, "on_each_pair's_order": {"agree": 52, "disagree": 1, "too_close_to_tell": 2}, "mean_difference": -0.52, "mean_absolute_difference_as_percent_of_the_mean_size": 21.6, "mean_absolute_difference_in_changes_between_members_as_percent_of_their_mean_size": 15.4}, "optB88-vdW against rev-vdW-DF2": {"on_each_member's_sign": {"agree": 11, "disagree": 0}, "on_each_pair's_order": {"agree": 53, "disagree": 0, "too_close_to_tell": 2}, "mean_difference": -0.0191, "mean_absolute_difference_as_percent_of_the_mean_size": 5.5, "mean_absolute_difference_in_changes_between_members_as_percent_of_their_mean_size": 12.5}, "RPBE against rev-vdW-DF2": {"on_each_member's_sign": {"agree": 2, "disagree": 9}, "on_each_pair's_order": {"agree": 44, "disagree": 11}, "mean_difference": 4.56, "mean_absolute_difference_as_percent_of_the_mean_size": 189.5, "mean_absolute_difference_in_changes_between_members_as_percent_of_their_mean_size": 81.7}}}]}